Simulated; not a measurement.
{"formula": "Li2TiVO4", "space_group": "P2/m", "property": "magnetic ordering temperature, exchange couplings and magnons", "method": {"name": "r²SCAN linear response, with a classical Monte Carlo", "program": "The DFT code and UppASD 6.0.2"}, "notes": ["These values belong to the calculated collinear order, which may well not be the real one, and another order would have others.", "The spins are turned slightly, with all the electrons free to relax, and the energy is mapped on E = −Σ J e·e over pairs of unit vectors, so a positive J favours parallel spins.", "The response leaves out the U with which the crystal was relaxed.", "The Curie–Weiss temperature is much rougher than an ordering temperature, and can have the wrong sign where couplings compete.", "A coupling's neighbours are the number of such pairs that an atom of its first site has, on average.", "With the same couplings, quantum spins S would have mean-field and Curie–Weiss temperatures (S + 1)/S times as large as these classical ones.", "The remaining notes are on the crystal's structure and ground state.", "In our tests on oxides, the gap in r²SCAN with a U missed measured ones by 0.5 eV on average, and was about as often too wide as too narrow.", "r²SCAN+U can choose the wrong magnetic order, or give one to a crystal that really has none."], "caution": "Some of these results are doubtful; see the notes after them.", "values": {"neel_temperature_K": 262, "mean_field_temperature_K": 508, "curie_weiss_temperature_K": -390, "model_keeps_the_order": true, "magnon_bandwidth_meV": 109, "fastest_magnon_speed_km_per_s": 48, "slowest_magnon_speed_km_per_s": 5.3, "mean_spins_with_what_they_induce_μB": {"V": 2.69}, "chief_couplings": [{"pair": "V–V", "distance_Å": 2.95, "neighbours": 2, "spins": "opposed", "J_meV": -43.3}, {"pair": "V–V", "distance_Å": 5.05, "neighbours": 2, "spins": "parallel", "J_meV": 1.9}, {"pair": "V–V", "distance_Å": 5.85, "neighbours": 4, "spins": "opposed", "J_meV": -6.6}, {"pair": "V–V", "distance_Å": 5.9, "neighbours": 2, "spins": "parallel", "J_meV": 5.9}, {"pair": "V–V", "distance_Å": 5.92, "neighbours": 4, "spins": "opposed", "J_meV": -0.44}]}, "structure": {"cell": {"a": 5.055, "b": 2.95, "c": 5.135, "beta": 108.31}, "sites": [["Li", "1a", 0, 0, 0], ["Li", "1e", 0.5, 0.5, 0], ["Ti", "1f", 0, 0.5, 0.5], ["V", "1g", 0.5, 0, 0.5], ["O", "2m", 0.2287, 0, 0.7301], ["O", "2n", 0.2417, 0.5, 0.2636]], "relaxed_in": "r²SCAN+U (U = 1.4 eV on Ti and 1 eV on V)", "starting_structure": "a calculated one from the Materials Project"}, "ground_state": {"method": "r²SCAN+U", "program": "dft", "energy_above_hull_meV_per_atom": 18, "magnetic_order": "antiferromagnetic", "kind_of_order_is_decided_in_this_method": false}, "notes_on_the_results": {"notes": ["In this calculation it has a gap of only 0.10 eV. That is judged on a k-mesh, between whose points so narrow a gap may close.", "All of one atom's couplings add up to: V +131 meV. In such a sum each counts as positive where it favours this order. The model fades them out between 7 and 14 Å, and each sum is of the faded ones, though the chief couplings are given whole. In the model, parallel spins lie 116 meV per spin above this order, with the structure held.", "In the model this order is stable against every small turn, so no spiral, canting or other order lies lower.", "In one direction its order has next to no stiffness, since its layers or chains are hardly coupled or since couplings cancel, and a lone layer or chain of such spins never quite orders. So the Monte Carlo's figure is only an estimate: the temperature at which the order spreads across the finite sample that was simulated, or across one of its layers. Whether and where the real crystal orders would depend on its anisotropy and on quantum fluctuations, which are left out.", "The magnons are from linear spin-wave theory without anisotropy. The highest magnons lie above this calculation's gap of about 0.10 eV, though the theory assumes that they lie far below the electrons' own excitations. So their bandwidth may be far too high.", "The response is on a k-mesh of 220 points, with a smearing of 0.05 eV. The DFT code warned that this smearing is too wide for a gap on that mesh, so the couplings may be far from those at 0 K. The DFT code warned that this mesh is coarse for partly filled bands, so the couplings may be far off.", "The remaining notes are on the crystal's structure and ground state.", "Another structure of this formula, one from the Materials Project in space group P-1, lies 16 meV per atom below the crystal.", "The magnetic order is undecided, since the lowest states are too close to rank with confidence.", "Against the structure on which the magnetic orders were first compared, the lowest one's relaxation strains the crystal by up to 2.0% and shifts atoms by up to 0.05 Å."]}, "run_times": {"this_property": ["r²SCAN single point (16 atoms, 120 k-points, spin-polarised, light settings): 52 s on 4 vCPUs (Intel Xeon).", "r²SCAN single point with exchange couplings (16 atoms, 220 k-points, spin-polarised): 71 s on 16 vCPUs (Intel Xeon).", "UppASD, classical Heisenberg Monte Carlo temperature scan with the model's ground state and spin waves (2 spins and 158 couplings per cell, supercells of some thousands of spins): 2.7 min on 2 vCPUs (AMD EPYC).", "Together these used 28 vCPU-minutes."]}}